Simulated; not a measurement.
{"formula": "Cu(OH)F", "space_group": "P2_1/c", "property": "electronic permittivity and Born charges", "method": {"name": "HSE06 perturbation theory, with the ions held, on the structure from r²SCAN+rVV10, in its magnetic order", "program": "dft", "known_error": "In our tests of HSE06 on 15 magnetic insulators, beside four in which it gave no value or didn't finish, the electronic permittivity was typically 6% from the measured one, and no crystal's mean error was much over 10%, except in two compounds of Eu, whose values were 20 and 51% too high, but no tested crystal was molecular or hydrogen-bonded or was made of layers or chains."}, "notes": ["The indices and the reflectance, at normal incidence, hold well below the gap and above the vibrations, and the polarisability is by Clausius and Mossotti's relation. A single permittivity is a mean over directions, and the single index and the reflectance follow from the mean electronic permittivity. The principal indices are listed lowest first, and the birefringence is their spread.", "Tensors have x along a and y in the plane of a and b, and a Born tensor is that of the atom at its site's listed position, with a row for each direction of the field.", "The structure's stability wasn't tested in HSE06.", "The remaining notes are on the crystal's structure and ground state.", "Without a U, the gap in r²SCAN+rVV10 of a compound with moments on an open d shell can be several times too narrow.", "r²SCAN+rVV10 can choose the wrong magnetic order, or give one to a crystal that really has none."], "caution": "Some of these results are doubtful; see the notes after them.", "structure": {"cell": {"a": 5.039, "b": 6.309, "c": 5.291, "beta": 113.61}, "sites": [["Cu", "4e", 0.01, 0.1208, 0.2428], ["O", "4e", 0.174, 0.6383, 0.6613], ["H", "4e", 0.3891, 0.6368, 0.7494], ["F", "4e", 0.2722, 0.1127, 0.6275]], "relaxed_in": "r²SCAN+rVV10", "starting_structure": "a measured one from the Crystallography Open Database"}, "values": {"electronic_permittivity": 2.75, "refractive_index": 1.66, "principal_refractive_indices": [1.596, 1.678, 1.697], "birefringence": 0.101, "reflectance_below_the_gap": 0.061, "electronic_polarisability_Å3_per_formula_unit": 3.39, "electronic_permittivity_tensor": [[2.56, 0, -0.06], [0, 2.82, 0], [-0.06, 0, 2.87]], "born_charges_e": [{"site": "Cu", "mean": 1.94, "tensor": [[1.51, -0.15, -0.2], [-0.33, 2.13, 0.05], [-0.26, 0.07, 2.19]]}, {"site": "O", "mean": -1.36, "tensor": [[-1.37, 0.08, -0.05], [0.03, -1.41, -0.04], [-0.04, -0.07, -1.31]]}, {"site": "H", "mean": 0.66, "tensor": [[1.29, -0.05, 0.47], [-0.04, 0.24, -0.04], [0.52, -0.06, 0.46]]}, {"site": "F", "mean": -1.24, "tensor": [[-1.44, -0.08, -0.22], [-0.03, -0.97, 0], [-0.22, 0, -1.33]]}]}, "ground_state": {"method": "r²SCAN+rVV10", "program": "dft", "energy_above_hull_meV_per_atom": 5, "magnetic_order": "antiferromagnetic"}, "notes_on_the_results": {"notes": ["Light that passes straight through the layers has indices of 1.678 and 1.691, which differ by 0.013.", "Where the gap without exact exchange is narrow or closed, as it is here, HSE06's electronic permittivity can be far off.", "The remaining notes are on the crystal's structure and ground state.", "The crystal lies 5 meV per atom above another structure of this formula, one from our own calculations in space group P2_12_12_1."]}, "run_times": {"this_property": ["HSE06 single point (16 atoms, 32 k-points, spin-polarised): 51 s on 16 vCPUs (AMD EPYC).", "HSE06 DFPT permittivity and Born charges with their ground state (16 atoms, 32 k-points, further k-points of its own for the field's response, spin-polarised): 5.7 min on 16 vCPUs (AMD EPYC).", "Together these used 1.7 vCPU-hours."]}}